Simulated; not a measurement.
{"formula": "Ca4AgIn3", "space_group": "P4/mmm", "property": "Bader charges", "method": {"name": "r²SCAN, with Bader's analysis of the density", "program": "our DFT code", "known_error": "In our tests on over 100 crystals, our DFT code's and VASP's mean charges of an element differed by 0.01 e in the median, and by about 0.3 e at most, in perchlorates, where our DFT code's match a calculation with all the electrons."}, "notes": ["A Bader charge is not an oxidation state: in a salt it's usually smaller, and in an alloy it also counts how the atoms share the space.", "Our own script averages the atoms' charges, and gives any maximum of the density on a bond between two like atoms of a non-metal or metalloid to those atoms.", "Electrons between the atoms, as in an electride, count as an atom's unless the density has a maximum there."], "structure": {"cell": {"a": 3.76, "c": 15.553}, "sites": [["Ca", "2g", 0, 0, 0.1174], ["Ca", "2g", 0, 0, 0.3742], ["Ag", "1c", 0.5, 0.5, 0], ["In", "1d", 0.5, 0.5, 0.5], ["In", "2h", 0.5, 0.5, 0.2464]], "relaxed_in": "r²SCAN", "starting_structure": "a calculated one from the Alexandria database"}, "values": {"mean_charges_e": {"Ca": 1.31, "Ag": -1.35, "In": -1.3}, "mean_basin_volumes_Å3": {"Ca": 15.5, "Ag": 36.4, "In": 40.5}}, "ground_state": {"method": "r²SCAN", "program": "our DFT code", "energy_above_hull_meV_per_atom": 16, "magnetic_order": "none"}, "run_times": {"this_property": ["Our DFT code, r²SCAN single point with Bader charges (8 atoms, 392 k-points): 21 s on 4 vCPUs (AMD EPYC)."]}}